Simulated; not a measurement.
{"formula": "Rb2KScF6", "space_group": "I4/m", "property": "electric field gradients and quadrupole couplings", "method": {"name": "r²SCAN", "program": "dft", "known_error": "In our tests on 74 crystals, 83 quadrupole couplings of various elements lay typically 10% from the measured ones, and within 25% four times in five, though small ones can be far off."}, "notes": ["The gradients are for atoms at rest. Vzz is the tensor's principal value of largest size. A coupling is the size of eQVzz/h, for the isotope's tabulated quadrupole moment Q (Stone, IAEA, INDC(NDS)-0833, 2021). A site's number counts its element's sites in the structure's order.", "The remaining notes are on the crystal's structure and ground state.", "The gap of a halide in r²SCAN is typically 25 to 35% too narrow, by our tests."], "values": {"sites": {"Rb": {"Vzz_1e21_V_per_m2": -3.92, "asymmetry": 0.0, "isotope": "87Rb", "quadrupole_coupling_size_MHz": 12.6, "highest_NQR_line_MHz": 6.32}, "K": {"Vzz_1e21_V_per_m2": 0.142, "asymmetry": 0.0, "isotope": "39K", "quadrupole_coupling_size_MHz": 0.207, "highest_NQR_line_MHz": 0.104}, "Sc": {"Vzz_1e21_V_per_m2": 0.32, "asymmetry": 0.0, "Vzz_axis": "along c (towards a neighbouring F)", "isotope": "45Sc", "quadrupole_coupling_size_MHz": 1.7, "highest_NQR_line_MHz": 0.364}, "F1": {"Vzz_1e21_V_per_m2": 1.35, "asymmetry": 0.0}, "F2": {"Vzz_1e21_V_per_m2": 1.71, "asymmetry": 0.35}}}, "structure": {"cell": {"a": 6.298, "c": 9.151}, "sites": [["Rb", "4d", 0, 0.5, 0.25], ["K", "2a", 0, 0, 0], ["Sc", "2b", 0, 0, 0.5], ["F", "4e", 0, 0, 0.2789], ["F", "8h", 0.2239, 0.3379, 0]], "relaxed_in": "r²SCAN", "starting_structure": "a measured one from the Crystallography Open Database"}, "ground_state": {"method": "r²SCAN", "program": "dft", "energy_above_hull_meV_per_atom": 0, "magnetic_order": "none"}, "run_times": {"this_property": ["r²SCAN single point with electric field gradients (10 atoms, 6×6×6 k-mesh): 10 s on 4 vCPUs (AMD EPYC)."]}}